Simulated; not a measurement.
{"material": "amorphous La₀.₆Si₀.₄O₁.₇ on GaN", "family": "amorphous insulators on GaN and silicon carbide", "design": {"channel": "GaN", "host": "La", "guest": "Si", "share": 0.4, "nitrogen": 0}, "what": "one periodic stack of amorphous La₀.₆Si₀.₄O₁.₇ and GaN(0001), with two interfaces", "formula": "Ga120La24H18N120O77Si16", "method": "Quenched from the melt with the learned potential PET-MAD, and partly relaxed in r²SCAN with the channel's inner planes held. The barriers use this stack's line-up, HSE06 edges for the channel, and dielectric-dependent PBE0 edges for the vibrating glass. The channel is two mirrored halves, whose backs are capped with hydrogen and face each other across a gap.", "check_against_measurements": {"summary": "Barriers for holes were compared with 18 photoemission values from three groups, mostly of simple oxides on GaN. A change of insulator within one group's values was 0.63 eV off, against 1.03 eV for predicting no change, but among the metal oxides alone it was hardly better than predicting no change. Barriers for electrons failed the same check (1.6 eV off, no better than no change), and oxynitrides, the interface's own dipole and the other properties are unchecked.", "properties": {"barrier for holes": {"bar": "missed, with an error in a change of 0.63 eV, where 0.5 was allowed and predicting no change gives 1.03", "least_change_taken_as_resolved": "0.65 eV"}}, "failed": {"barrier for electrons": "an error in a change of 1.63 eV, against a bar of 0.50 and 1.60 for predicting no change"}}, "known_limit": "Against 12 measured cases on GaN and SiC, ten of this method's conduction edges were within about 0.8 eV, as often high as low. MgO's was about 3 eV too low, and that of an oxide of Al and Ti 1.5 eV too high. So a change in the barrier for electrons between insulators was no better than predicting none.", "caveats": ["By our own rule, a cell is partly crystallised if its cations' strongest Bragg peak is over half a perfect crystal's. Glassy ones have 0.15 to 0.4 of it, and some lie between.", "The hybrid's gaps of these glasses can miss those of real films by about 2 eV either way. Silica's is 9.9 eV against a measured 8.9 (Afanas'ev and Stesmans, 2000), and MgO's barriers on GaN are 2.3 eV for holes and 0.1 for electrons, against a measured 1.2 and 2.8 (Supardan and colleagues, 2019)."], "against_photoemission": "This very pair wasn't compared. In the check's La₂O₃ on GaN, the barrier for holes is 0.97 eV below one group's measured value. This design may miss by another amount.", "quench_ps": 13.8, "partly_crystallised": false, "strongest_bragg_peak_of_the_cations": 0.227, "barriers_ev": {"electrons": 2.82, "holes": 0.536}, "r2scan_gap_at_one_k_point_ev": 2.081, "largest_force_left_ev_angstrom": 0.112, "structure_from_learned_potential": {"lattice_angstrom": [[9.567, 5.524, 0.0], [-9.567, 5.524, 0.0], [0.0, 0.0, 47.644]], "sites_fractional": [["Ga", 0.9974, 0.4921, 0.5883], ["Ga", 0.167, 0.8278, 0.588], ["Ga", 0.9995, 0.9924, 0.5849], ["Ga", 0.1628, 0.3292, 0.5861], ["Ga", 0.3339, 0.6636, 0.589], ["Ga", 0.3315, 0.1678, 0.5902], ["Ga", 0.4963, 0.4966, 0.5897], ["Ga", 0.6683, 0.8324, 0.5893], ["Ga", 0.4959, 0.995, 0.5909], ["Ga", 0.6667, 0.3313, 0.5892], ["Ga", 0.8346, 0.6595, 0.5878], ["Ga", 0.8358, 0.1604, 0.5878], ["N", 0.165, 0.6598, 0.5756], ["N", 0.3325, 0.0009, 0.5766], ["N", 0.1659, 0.1622, 0.5747], ["N", 0.3329, 0.4987, 0.575], ["N", 0.5017, 0.8327, 0.5762], ["N", 0.5002, 0.3317, 0.5763], ["N", 0.6661, 0.6629, 0.5774], ["N", 0.8315, 0.9933, 0.5736], ["N", 0.665, 0.1614, 0.5778], ["N", 0.8318, 0.4931, 0.5743], ["N", 0.0008, 0.8247, 0.5745], ["N", 0.9971, 0.3284, 0.5744], ["Ga", 0.1664, 0.6654, 0.5344], ["Ga", 0.3336, 0.0008, 0.5348], ["Ga", 0.1674, 0.1663, 0.5337], ["Ga", 0.3339, 0.5007, 0.5341], ["Ga", 0.5005, 0.8337, 0.5347], ["Ga", 0.5001, 0.3333, 0.5347], ["Ga", 0.6664, 0.6662, 0.5349], ["Ga", 0.8324, 0.999, 0.5334], ["Ga", 0.6661, 0.1658, 0.5351], ["Ga", 0.8332, 0.4988, 0.5339], ["Ga", 0.0003, 0.8316, 0.5336], ["Ga", 0.9995, 0.333, 0.5336], ["N", 0.0, 0.5, 0.521], ["N", 0.1667, 0.8333, 0.521], ["N", 0.0, 0.0, 0.521], ["N", 0.1667, 0.3333, 0.521], ["N", 0.3333, 0.6667, 0.521], ["N", 0.3333, 0.1667, 0.521], ["N", 0.5, 0.5, 0.521], ["N", 0.6667, 0.8333, 0.521], ["N", 0.5, 0.0, 0.521], ["N", 0.6667, 0.3333, 0.521], ["N", 0.8333, 0.6667, 0.521], ["N", 0.8333, 0.1667, 0.521], ["Ga", 0.0, 0.5, 0.4799], ["Ga", 0.1667, 0.8333, 0.4799], ["Ga", 0.0, 0.0, 0.4799], ["Ga", 0.1667, 0.3333, 0.4799], ["Ga", 0.3333, 0.6667, 0.4799], ["Ga", 0.3333, 0.1667, 0.4799], ["Ga", 0.5, 0.5, 0.4799], ["Ga", 0.6667, 0.8333, 0.4799], ["Ga", 0.5, 0.0, 0.4799], ["Ga", 0.6667, 0.3333, 0.4799], ["Ga", 0.8333, 0.6667, 0.4799], ["Ga", 0.8333, 0.1667, 0.4799], ["N", 0.1667, 0.6667, 0.4664], ["N", 0.3333, 1.0, 0.4664], ["N", 0.1667, 0.1667, 0.4664], ["N", 0.3333, 0.5, 0.4664], ["N", 0.5, 0.8333, 0.4664], ["N", 0.5, 0.3333, 0.4664], ["N", 0.6667, 0.6667, 0.4664], ["N", 0.8333, 1.0, 0.4664], ["N", 0.6667, 0.1667, 0.4664], ["N", 0.8333, 0.5, 0.4664], ["N", 0.0, 0.8333, 0.4664], ["N", 1.0, 0.3333, 0.4664], ["Ga", 0.1667, 0.6667, 0.4254], ["Ga", 0.3333, 1.0, 0.4254], ["Ga", 0.1667, 0.1667, 0.4254], ["Ga", 0.3333, 0.5, 0.4254], ["Ga", 0.5, 0.8333, 0.4254], ["Ga", 0.5, 0.3333, 0.4254], ["Ga", 0.6667, 0.6667, 0.4254], ["Ga", 0.8333, 1.0, 0.4254], ["Ga", 0.6667, 0.1667, 0.4254], ["Ga", 0.8333, 0.5, 0.4254], ["Ga", 0.0, 0.8333, 0.4254], ["Ga", 1.0, 0.3333, 0.4254], ["N", 0.0, 0.5, 0.4119], ["N", 0.1667, 0.8333, 0.4119], ["N", 0.0, 0.0, 0.4119], ["N", 0.1667, 0.3333, 0.4119], ["N", 0.3333, 0.6667, 0.4119], ["N", 0.3333, 0.1667, 0.4119], ["N", 0.5, 0.5, 0.4119], ["N", 0.6667, 0.8333, 0.4119], ["N", 0.5, 0.0, 0.4119], ["N", 0.6667, 0.3333, 0.4119], ["N", 0.8333, 0.6667, 0.4119], ["N", 0.8333, 0.1667, 0.4119], ["Ga", 0.0, 0.5, 0.3709], ["Ga", 0.1667, 0.8333, 0.3709], ["Ga", 0.0, 0.0, 0.3709], ["Ga", 0.1667, 0.3333, 0.3709], ["Ga", 0.3333, 0.6667, 0.3709], ["Ga", 0.3333, 0.1667, 0.3709], ["Ga", 0.5, 0.5, 0.3709], ["Ga", 0.6667, 0.8333, 0.3709], ["Ga", 0.5, 0.0, 0.3709], ["Ga", 0.6667, 0.3333, 0.3709], ["Ga", 0.8333, 0.6667, 0.3709], ["Ga", 0.8333, 0.1667, 0.3709], ["N", 0.1667, 0.6667, 0.3574], ["N", 0.3333, 1.0, 0.3574], ["N", 0.1667, 0.1667, 0.3574], ["N", 0.3333, 0.5, 0.3574], ["N", 0.5, 0.8333, 0.3574], ["N", 0.5, 0.3333, 0.3574], ["N", 0.6667, 0.6667, 0.3574], ["N", 0.8333, 1.0, 0.3574], ["N", 0.6667, 0.1667, 0.3574], ["N", 0.8333, 0.5, 0.3574], ["N", 0.0, 0.8333, 0.3574], ["N", 1.0, 0.3333, 0.3574], ["H", 0.3333, 1.0, 0.336], ["H", 0.1667, 0.1667, 0.336], ["H", 0.3333, 0.5, 0.336], ["H", 0.5, 0.8333, 0.336], ["H", 0.6667, 0.6667, 0.336], ["H", 0.6667, 0.1667, 0.336], ["H", 0.8333, 0.5, 0.336], ["H", 0.0, 0.8333, 0.336], ["H", 1.0, 0.3333, 0.336], ["Ga", 0.0039, 0.5013, 0.0037], ["Ga", 0.1733, 0.8371, 0.0023], ["Ga", 0.009, 0.9994, 0.9951], ["Ga", 0.172, 0.3363, 0.9983], ["Ga", 0.334, 0.6656, 0.0008], ["Ga", 0.3367, 0.1692, 0.0026], ["Ga", 0.5006, 0.5007, 0.9992], ["Ga", 0.664, 0.8287, 0.997], ["Ga", 0.5006, 0.001, 0.999], ["Ga", 0.6714, 0.3369, 0.9988], ["Ga", 0.8387, 0.6686, 0.0007], ["Ga", 0.8367, 0.1661, 0.0064], ["N", 0.1706, 0.6686, 0.0144], ["N", 0.3391, 0.0032, 0.0154], ["N", 0.166, 0.1669, 0.0128], ["N", 0.3345, 0.4996, 0.0142], ["N", 0.503, 0.836, 0.0126], ["N", 0.5066, 0.3375, 0.0129], ["N", 0.6707, 0.6681, 0.0126], ["N", 0.8358, 0.9961, 0.0102], ["N", 0.6693, 0.1682, 0.0125], ["N", 0.835, 0.5005, 0.0146], ["N", 0.0038, 0.8358, 0.0132], ["N", 0.0033, 0.3327, 0.0141], ["Ga", 0.1682, 0.6677, 0.0552], ["Ga", 0.3343, 0.0005, 0.0554], ["Ga", 0.1656, 0.1664, 0.0538], ["Ga", 0.3334, 0.4995, 0.0545], ["Ga", 0.5007, 0.8339, 0.0539], ["Ga", 0.5013, 0.3348, 0.0543], ["Ga", 0.6668, 0.6666, 0.0539], ["Ga", 0.8338, 0.9967, 0.0539], ["Ga", 0.6651, 0.1669, 0.0547], ["Ga", 0.8328, 0.5001, 0.055], ["Ga", 0.0004, 0.8342, 0.0542], ["Ga", 0.0024, 0.3343, 0.0555], ["N", 0.0, 0.5, 0.0679], ["N", 0.1667, 0.8333, 0.0679], ["N", 0.0, 0.0, 0.0679], ["N", 0.1667, 0.3333, 0.0679], ["N", 0.3333, 0.6667, 0.0679], ["N", 0.3333, 0.1667, 0.0679], ["N", 0.5, 0.5, 0.0679], ["N", 0.6667, 0.8333, 0.0679], ["N", 0.5, 0.0, 0.0679], ["N", 0.6667, 0.3333, 0.0679], ["N", 0.8333, 0.6667, 0.0679], ["N", 0.8333, 0.1667, 0.0679], ["Ga", 0.0, 0.5, 0.109], ["Ga", 0.1667, 0.8333, 0.109], ["Ga", 0.0, 0.0, 0.109], ["Ga", 0.1667, 0.3333, 0.109], ["Ga", 0.3333, 0.6667, 0.109], ["Ga", 0.3333, 0.1667, 0.109], ["Ga", 0.5, 0.5, 0.109], ["Ga", 0.6667, 0.8333, 0.109], ["Ga", 0.5, 0.0, 0.109], ["Ga", 0.6667, 0.3333, 0.109], ["Ga", 0.8333, 0.6667, 0.109], ["Ga", 0.8333, 0.1667, 0.109], ["N", 0.1667, 0.6667, 0.1225], ["N", 0.3333, 1.0, 0.1225], ["N", 0.1667, 0.1667, 0.1225], ["N", 0.3333, 0.5, 0.1225], ["N", 0.5, 0.8333, 0.1225], ["N", 0.5, 0.3333, 0.1225], ["N", 0.6667, 0.6667, 0.1225], ["N", 0.8333, 1.0, 0.1225], ["N", 0.6667, 0.1667, 0.1225], ["N", 0.8333, 0.5, 0.1225], ["N", 0.0, 0.8333, 0.1225], ["N", 1.0, 0.3333, 0.1225], ["Ga", 0.1667, 0.6667, 0.1635], ["Ga", 0.3333, 1.0, 0.1635], ["Ga", 0.1667, 0.1667, 0.1635], ["Ga", 0.3333, 0.5, 0.1635], ["Ga", 0.5, 0.8333, 0.1635], ["Ga", 0.5, 0.3333, 0.1635], ["Ga", 0.6667, 0.6667, 0.1635], ["Ga", 0.8333, 1.0, 0.1635], ["Ga", 0.6667, 0.1667, 0.1635], ["Ga", 0.8333, 0.5, 0.1635], ["Ga", 0.0, 0.8333, 0.1635], ["Ga", 1.0, 0.3333, 0.1635], ["N", 0.0, 0.5, 0.177], ["N", 0.1667, 0.8333, 0.177], ["N", 0.0, 0.0, 0.177], ["N", 0.1667, 0.3333, 0.177], ["N", 0.3333, 0.6667, 0.177], ["N", 0.3333, 0.1667, 0.177], ["N", 0.5, 0.5, 0.177], ["N", 0.6667, 0.8333, 0.177], ["N", 0.5, 0.0, 0.177], ["N", 0.6667, 0.3333, 0.177], ["N", 0.8333, 0.6667, 0.177], ["N", 0.8333, 0.1667, 0.177], ["Ga", 0.0, 0.5, 0.218], ["Ga", 0.1667, 0.8333, 0.218], ["Ga", 0.0, 0.0, 0.218], ["Ga", 0.1667, 0.3333, 0.218], ["Ga", 0.3333, 0.6667, 0.218], ["Ga", 0.3333, 0.1667, 0.218], ["Ga", 0.5, 0.5, 0.218], ["Ga", 0.6667, 0.8333, 0.218], ["Ga", 0.5, 0.0, 0.218], ["Ga", 0.6667, 0.3333, 0.218], ["Ga", 0.8333, 0.6667, 0.218], ["Ga", 0.8333, 0.1667, 0.218], ["N", 0.1667, 0.6667, 0.2315], ["N", 0.3333, 1.0, 0.2315], ["N", 0.1667, 0.1667, 0.2315], ["N", 0.3333, 0.5, 0.2315], ["N", 0.5, 0.8333, 0.2315], ["N", 0.5, 0.3333, 0.2315], ["N", 0.6667, 0.6667, 0.2315], ["N", 0.8333, 1.0, 0.2315], ["N", 0.6667, 0.1667, 0.2315], ["N", 0.8333, 0.5, 0.2315], ["N", 0.0, 0.8333, 0.2315], ["N", 1.0, 0.3333, 0.2315], ["H", 0.3333, 1.0, 0.2529], ["H", 0.1667, 0.1667, 0.2529], ["H", 0.3333, 0.5, 0.2529], ["H", 0.5, 0.8333, 0.2529], ["H", 0.6667, 0.6667, 0.2529], ["H", 0.6667, 0.1667, 0.2529], ["H", 0.8333, 0.5, 0.2529], ["H", 0.0, 0.8333, 0.2529], ["H", 1.0, 0.3333, 0.2529], ["O", 0.9693, 0.9501, 0.6228], ["O", 0.4531, 0.974, 0.63], ["O", 0.0429, 0.2737, 0.9083], ["La", 0.335, 0.3299, 0.7155], ["O", 0.228, 0.9176, 0.8033], ["Si", 0.2284, 0.7938, 0.872], ["O", 0.0761, 0.0371, 0.8386], ["O", 0.3418, 0.358, 0.8907], ["La", 0.1385, 0.4942, 0.9259], ["O", 0.1091, 0.0914, 0.722], ["O", 0.2858, 0.0136, 0.9205], ["O", 0.8654, 0.5097, 0.6728], ["La", 0.3725, 0.0826, 0.8372], ["O", 0.8569, 0.4933, 0.8519], ["La", 0.8544, 0.9129, 0.7171], ["O", 0.6575, 0.4386, 0.7974], ["La", 0.5267, 0.7056, 0.7617], ["O", 0.8219, 0.0871, 0.8116], ["La", 0.7097, 0.6155, 0.8339], ["O", 0.2662, 0.0031, 0.7444], ["Si", 0.3224, 0.8191, 0.6404], ["O", 0.301, 0.0903, 0.691], ["O", 0.1881, 0.7156, 0.9015], ["O", 0.3013, 0.7961, 0.6736], ["O", 0.5297, 0.3584, 0.747], ["O", 0.3383, 0.652, 0.9621], ["O", 0.4743, 0.4195, 0.8435], ["La", 0.9711, 0.2752, 0.7493], ["O", 0.7496, 0.9649, 0.8782], ["O", 0.489, 0.0278, 0.9608], ["O", 0.6385, 0.5015, 0.8871], ["O", 0.2741, 0.3528, 0.671], ["O", 0.7268, 0.1606, 0.6689], ["Si", 0.5107, 0.367, 0.7806], ["La", 0.5035, 0.0513, 0.7591], ["La", 0.148, 0.0519, 0.7825], ["O", 0.161, 0.3408, 0.9605], ["O", 0.566, 0.0845, 0.7112], ["O", 0.4614, 0.6478, 0.9157], ["La", 0.0555, 0.8236, 0.9265], ["O", 0.8532, 0.628, 0.626], ["Si", 0.3105, 0.3413, 0.6389], ["O", 0.1698, 0.3277, 0.6245], ["O", 0.4558, 0.485, 0.6287], ["O", 0.2093, 0.3771, 0.8157], ["La", 0.2534, 0.6552, 0.7137], ["La", 0.7313, 0.523, 0.7157], ["O", 0.5426, 0.0714, 0.8113], ["La", 0.9555, 0.1712, 0.8655], ["Si", 0.1887, 0.0024, 0.7154], ["Si", 0.6864, 0.0614, 0.6968], ["O", 0.0231, 0.9842, 0.9571], ["O", 0.4402, 0.4713, 0.7841], ["La", 0.9971, 0.8062, 0.6598], ["La", 0.6003, 0.9154, 0.84], ["O", 0.213, 0.8672, 0.9643], ["O", 0.7001, 0.855, 0.6292], ["La", 0.6972, 0.7677, 0.8995], ["Si", 0.8612, 0.5082, 0.952], ["O", 0.4989, 0.2388, 0.8758], ["La", 0.5574, 0.6731, 0.669], ["Si", 0.2663, 0.4116, 0.7845], ["O", 0.9235, 0.0165, 0.7675], ["Si", 0.7886, 0.9695, 0.7877], ["Si", 0.8561, 0.9881, 0.6371], ["La", 0.2241, 0.7084, 0.7952], ["O", 0.2006, 0.2765, 0.7639], ["O", 0.1798, 0.8145, 0.6273], ["O", 0.0771, 0.4157, 0.7092], ["O", 0.0661, 0.4355, 0.8646], ["O", 0.9977, 0.5045, 0.965], ["O", 0.4842, 0.5157, 0.9613], ["O", 0.3994, 0.2126, 0.7923], ["O", 0.24, 0.5228, 0.7668], ["O", 0.3711, 0.8004, 0.7522], ["La", 0.7321, 0.3357, 0.8909], ["O", 0.7114, 0.6952, 0.7392], ["O", 0.7617, 0.208, 0.8585], ["O", 0.7732, 0.7162, 0.6819], ["O", 0.3351, 0.2105, 0.6292], ["O", 0.1637, 0.8988, 0.8691], ["O", 0.5769, 0.6979, 0.8579], ["O", 0.9591, 0.4539, 0.6269], ["O", 0.6638, 0.9505, 0.7661], ["O", 0.7243, 0.8158, 0.8028], ["O", 0.8389, 0.1299, 0.7132], ["O", 0.9144, 0.0199, 0.6687], ["Si", 0.0321, 0.9284, 0.8644], ["O", 0.6379, 0.8953, 0.6939], ["La", 0.5129, 0.1827, 0.6668], ["Si", 0.4838, 0.3792, 0.8764], ["O", 0.1453, 0.6799, 0.8465], ["O", 0.4195, 0.5932, 0.7118], ["O", 0.0624, 0.8452, 0.707], ["O", 0.8866, 0.7811, 0.8635], ["O", 0.7749, 0.2649, 0.7636], ["La", 0.984, 0.2863, 0.6677], ["La", 0.188, 0.1943, 0.9285], ["La", 0.7606, 0.2871, 0.8109], ["O", 0.8723, 0.1329, 0.6246], ["O", 0.5452, 0.3948, 0.6888], ["O", 0.9032, 0.5256, 0.9192], ["O", 0.6248, 0.7918, 0.9588], ["O", 0.406, 0.7043, 0.8142], ["O", 0.3472, 0.6962, 0.6274], ["La", 0.3374, 0.5307, 0.8518], ["O", 0.0082, 0.487, 0.8111], ["O", 0.3407, 0.1564, 0.9644], ["Si", 0.3441, 0.0193, 0.9517], ["O", 0.0278, 0.9986, 0.8944], ["Si", 0.0119, 0.5172, 0.8447], ["Si", 0.8361, 0.4816, 0.6397], ["Si", 0.4763, 0.6503, 0.9493], ["O", 0.8667, 0.6535, 0.9619], ["O", 0.7169, 0.3687, 0.9605], ["O", 0.6839, 0.3528, 0.6289], ["O", 0.387, 0.8873, 0.8615]]}, "structure_after_r2scan": {"lattice_angstrom": [[9.567, 5.524, 0.0], [-9.567, 5.524, 0.0], [0.0, 0.0, 47.644]], "sites_fractional": [["Ga", 0.9951, 0.4931, 0.5888], ["Ga", 0.1642, 0.8293, 0.5876], ["Ga", 0.9977, 0.993, 0.5858], ["Ga", 0.1608, 0.3303, 0.5863], ["Ga", 0.3312, 0.6647, 0.5899], ["Ga", 0.3298, 0.1691, 0.5905], ["Ga", 0.4948, 0.4981, 0.5899], ["Ga", 0.6669, 0.8332, 0.5898], ["Ga", 0.4933, 0.9959, 0.5917], ["Ga", 0.665, 0.3329, 0.5896], ["Ga", 0.8333, 0.6611, 0.5882], ["Ga", 0.8339, 0.161, 0.588], ["N", 0.163, 0.6605, 0.5755], ["N", 0.3313, 0.0024, 0.5764], ["N", 0.1641, 0.1629, 0.5748], ["N", 0.3315, 0.5006, 0.575], ["N", 0.4999, 0.8336, 0.5766], ["N", 0.4986, 0.3329, 0.5763], ["N", 0.6646, 0.6639, 0.5772], ["N", 0.8302, 0.9939, 0.5736], ["N", 0.663, 0.1623, 0.578], ["N", 0.8302, 0.4945, 0.5744], ["N", 0.9983, 0.826, 0.5742], ["N", 0.9951, 0.3296, 0.5743], ["Ga", 0.1662, 0.6652, 0.5346], ["Ga", 0.3337, 0.0012, 0.5351], ["Ga", 0.1671, 0.1662, 0.5341], ["Ga", 0.3338, 0.5012, 0.5344], ["Ga", 0.5003, 0.8339, 0.5353], ["Ga", 0.4999, 0.3335, 0.535], ["Ga", 0.6662, 0.6664, 0.5352], ["Ga", 0.8324, 0.999, 0.5337], ["Ga", 0.6656, 0.1658, 0.5355], ["Ga", 0.8331, 0.4991, 0.5341], ["Ga", 0.9999, 0.8319, 0.5337], ["Ga", 0.9992, 0.3333, 0.5339], ["N", 0.0, 0.5, 0.521], ["N", 0.1667, 0.8333, 0.521], ["N", 0.0, 0.0, 0.521], ["N", 0.1667, 0.3333, 0.521], ["N", 0.3333, 0.6667, 0.521], ["N", 0.3333, 0.1667, 0.521], ["N", 0.5, 0.5, 0.521], ["N", 0.6667, 0.8333, 0.521], ["N", 0.5, 0.0, 0.521], ["N", 0.6667, 0.3333, 0.521], ["N", 0.8333, 0.6667, 0.521], ["N", 0.8333, 0.1667, 0.521], ["Ga", 0.0, 0.5, 0.4799], ["Ga", 0.1667, 0.8333, 0.4799], ["Ga", 0.0, 0.0, 0.4799], ["Ga", 0.1667, 0.3333, 0.4799], ["Ga", 0.3333, 0.6667, 0.4799], ["Ga", 0.3333, 0.1667, 0.4799], ["Ga", 0.5, 0.5, 0.4799], ["Ga", 0.6667, 0.8333, 0.4799], ["Ga", 0.5, 0.0, 0.4799], ["Ga", 0.6667, 0.3333, 0.4799], ["Ga", 0.8333, 0.6667, 0.4799], ["Ga", 0.8333, 0.1667, 0.4799], ["N", 0.1667, 0.6667, 0.4664], ["N", 0.3333, 1.0, 0.4664], ["N", 0.1667, 0.1667, 0.4664], ["N", 0.3333, 0.5, 0.4664], ["N", 0.5, 0.8333, 0.4664], ["N", 0.5, 0.3333, 0.4664], ["N", 0.6667, 0.6667, 0.4664], ["N", 0.8333, 1.0, 0.4664], ["N", 0.6667, 0.1667, 0.4664], ["N", 0.8333, 0.5, 0.4664], ["N", 0.0, 0.8333, 0.4664], ["N", 1.0, 0.3333, 0.4664], ["Ga", 0.1667, 0.6667, 0.4254], ["Ga", 0.3333, 1.0, 0.4254], ["Ga", 0.1667, 0.1667, 0.4254], ["Ga", 0.3333, 0.5, 0.4254], ["Ga", 0.5, 0.8333, 0.4254], ["Ga", 0.5, 0.3333, 0.4254], ["Ga", 0.6667, 0.6667, 0.4254], ["Ga", 0.8333, 1.0, 0.4254], ["Ga", 0.6667, 0.1667, 0.4254], ["Ga", 0.8333, 0.5, 0.4254], ["Ga", 0.0, 0.8333, 0.4254], ["Ga", 1.0, 0.3333, 0.4254], ["N", 0.0, 0.5, 0.4119], ["N", 0.1667, 0.8333, 0.4119], ["N", 0.0, 0.0, 0.4119], ["N", 0.1667, 0.3333, 0.4119], ["N", 0.3333, 0.6667, 0.4119], ["N", 0.3333, 0.1667, 0.4119], ["N", 0.5, 0.5, 0.4119], ["N", 0.6667, 0.8333, 0.4119], ["N", 0.5, 0.0, 0.4119], ["N", 0.6667, 0.3333, 0.4119], ["N", 0.8333, 0.6667, 0.4119], ["N", 0.8333, 0.1667, 0.4119], ["Ga", 0.0, 0.5, 0.3709], ["Ga", 0.1667, 0.8333, 0.3709], ["Ga", 0.0, 0.0, 0.3709], ["Ga", 0.1667, 0.3333, 0.3709], ["Ga", 0.3333, 0.6667, 0.3709], ["Ga", 0.3333, 0.1667, 0.3709], ["Ga", 0.5, 0.5, 0.3709], ["Ga", 0.6667, 0.8333, 0.3709], ["Ga", 0.5, 0.0, 0.3709], ["Ga", 0.6667, 0.3333, 0.3709], ["Ga", 0.8333, 0.6667, 0.3709], ["Ga", 0.8333, 0.1667, 0.3709], ["N", 0.1667, 0.6667, 0.3574], ["N", 0.3333, 1.0, 0.3574], ["N", 0.1667, 0.1667, 0.3574], ["N", 0.3333, 0.5, 0.3574], ["N", 0.5, 0.8333, 0.3574], ["N", 0.5, 0.3333, 0.3574], ["N", 0.6667, 0.6667, 0.3574], ["N", 0.8333, 1.0, 0.3574], ["N", 0.6667, 0.1667, 0.3574], ["N", 0.8333, 0.5, 0.3574], ["N", 0.0, 0.8333, 0.3574], ["N", 1.0, 0.3333, 0.3574], ["H", 0.3333, 1.0, 0.336], ["H", 0.1667, 0.1667, 0.336], ["H", 0.3333, 0.5, 0.336], ["H", 0.5, 0.8333, 0.336], ["H", 0.6667, 0.6667, 0.336], ["H", 0.6667, 0.1667, 0.336], ["H", 0.8333, 0.5, 0.336], ["H", 0.0, 0.8333, 0.336], ["H", 1.0, 0.3333, 0.336], ["Ga", 0.0032, 0.5031, 0.0031], ["Ga", 0.1717, 0.8389, 0.0019], ["Ga", 0.0084, 0.0023, 0.9953], ["Ga", 0.1714, 0.3388, 0.9979], ["Ga", 0.3337, 0.6679, 0.0008], ["Ga", 0.3359, 0.1718, 0.0023], ["Ga", 0.5005, 0.5049, 0.9985], ["Ga", 0.6643, 0.8326, 0.9974], ["Ga", 0.4983, 0.0023, 0.9986], ["Ga", 0.671, 0.3399, 0.9986], ["Ga", 0.8383, 0.6711, 0.0009], ["Ga", 0.8362, 0.1687, 0.0059], ["N", 0.1698, 0.6705, 0.0142], ["N", 0.3378, 0.0052, 0.0153], ["N", 0.166, 0.1699, 0.0129], ["N", 0.3346, 0.5019, 0.0142], ["N", 0.5024, 0.8386, 0.0128], ["N", 0.5061, 0.3409, 0.0126], ["N", 0.6705, 0.6709, 0.0127], ["N", 0.8356, 0.9992, 0.0108], ["N", 0.668, 0.17, 0.0122], ["N", 0.835, 0.5025, 0.0147], ["N", 0.0035, 0.8381, 0.0135], ["N", 0.0028, 0.335, 0.014], ["Ga", 0.1681, 0.668, 0.0549], ["Ga", 0.3341, 0.0006, 0.0551], ["Ga", 0.1656, 0.1668, 0.0537], ["Ga", 0.3334, 0.4997, 0.0543], ["Ga", 0.5005, 0.8343, 0.0538], ["Ga", 0.5012, 0.3353, 0.0539], ["Ga", 0.6667, 0.6668, 0.0537], ["Ga", 0.8338, 0.9972, 0.0537], ["Ga", 0.6647, 0.167, 0.0544], ["Ga", 0.8328, 0.5004, 0.0549], ["Ga", 0.0004, 0.8345, 0.0541], ["Ga", 0.0024, 0.3346, 0.0552], ["N", 0.0, 0.5, 0.0679], ["N", 0.1667, 0.8333, 0.0679], ["N", 0.0, 0.0, 0.0679], ["N", 0.1667, 0.3333, 0.0679], ["N", 0.3333, 0.6667, 0.0679], ["N", 0.3333, 0.1667, 0.0679], ["N", 0.5, 0.5, 0.0679], ["N", 0.6667, 0.8333, 0.0679], ["N", 0.5, 0.0, 0.0679], ["N", 0.6667, 0.3333, 0.0679], ["N", 0.8333, 0.6667, 0.0679], ["N", 0.8333, 0.1667, 0.0679], ["Ga", 0.0, 0.5, 0.109], ["Ga", 0.1667, 0.8333, 0.109], ["Ga", 0.0, 0.0, 0.109], ["Ga", 0.1667, 0.3333, 0.109], ["Ga", 0.3333, 0.6667, 0.109], ["Ga", 0.3333, 0.1667, 0.109], ["Ga", 0.5, 0.5, 0.109], ["Ga", 0.6667, 0.8333, 0.109], ["Ga", 0.5, 0.0, 0.109], ["Ga", 0.6667, 0.3333, 0.109], ["Ga", 0.8333, 0.6667, 0.109], ["Ga", 0.8333, 0.1667, 0.109], ["N", 0.1667, 0.6667, 0.1225], ["N", 0.3333, 1.0, 0.1225], ["N", 0.1667, 0.1667, 0.1225], ["N", 0.3333, 0.5, 0.1225], ["N", 0.5, 0.8333, 0.1225], ["N", 0.5, 0.3333, 0.1225], ["N", 0.6667, 0.6667, 0.1225], ["N", 0.8333, 1.0, 0.1225], ["N", 0.6667, 0.1667, 0.1225], ["N", 0.8333, 0.5, 0.1225], ["N", 0.0, 0.8333, 0.1225], ["N", 1.0, 0.3333, 0.1225], ["Ga", 0.1667, 0.6667, 0.1635], ["Ga", 0.3333, 1.0, 0.1635], ["Ga", 0.1667, 0.1667, 0.1635], ["Ga", 0.3333, 0.5, 0.1635], ["Ga", 0.5, 0.8333, 0.1635], ["Ga", 0.5, 0.3333, 0.1635], ["Ga", 0.6667, 0.6667, 0.1635], ["Ga", 0.8333, 1.0, 0.1635], ["Ga", 0.6667, 0.1667, 0.1635], ["Ga", 0.8333, 0.5, 0.1635], ["Ga", 0.0, 0.8333, 0.1635], ["Ga", 1.0, 0.3333, 0.1635], ["N", 0.0, 0.5, 0.177], ["N", 0.1667, 0.8333, 0.177], ["N", 0.0, 0.0, 0.177], ["N", 0.1667, 0.3333, 0.177], ["N", 0.3333, 0.6667, 0.177], ["N", 0.3333, 0.1667, 0.177], ["N", 0.5, 0.5, 0.177], ["N", 0.6667, 0.8333, 0.177], ["N", 0.5, 0.0, 0.177], ["N", 0.6667, 0.3333, 0.177], ["N", 0.8333, 0.6667, 0.177], ["N", 0.8333, 0.1667, 0.177], ["Ga", 0.0, 0.5, 0.218], ["Ga", 0.1667, 0.8333, 0.218], ["Ga", 0.0, 0.0, 0.218], ["Ga", 0.1667, 0.3333, 0.218], ["Ga", 0.3333, 0.6667, 0.218], ["Ga", 0.3333, 0.1667, 0.218], ["Ga", 0.5, 0.5, 0.218], ["Ga", 0.6667, 0.8333, 0.218], ["Ga", 0.5, 0.0, 0.218], ["Ga", 0.6667, 0.3333, 0.218], ["Ga", 0.8333, 0.6667, 0.218], ["Ga", 0.8333, 0.1667, 0.218], ["N", 0.1667, 0.6667, 0.2315], ["N", 0.3333, 1.0, 0.2315], ["N", 0.1667, 0.1667, 0.2315], ["N", 0.3333, 0.5, 0.2315], ["N", 0.5, 0.8333, 0.2315], ["N", 0.5, 0.3333, 0.2315], ["N", 0.6667, 0.6667, 0.2315], ["N", 0.8333, 1.0, 0.2315], ["N", 0.6667, 0.1667, 0.2315], ["N", 0.8333, 0.5, 0.2315], ["N", 0.0, 0.8333, 0.2315], ["N", 1.0, 0.3333, 0.2315], ["H", 0.3333, 1.0, 0.2529], ["H", 0.1667, 0.1667, 0.2529], ["H", 0.3333, 0.5, 0.2529], ["H", 0.5, 0.8333, 0.2529], ["H", 0.6667, 0.6667, 0.2529], ["H", 0.6667, 0.1667, 0.2529], ["H", 0.8333, 0.5, 0.2529], ["H", 0.0, 0.8333, 0.2529], ["H", 1.0, 0.3333, 0.2529], ["O", 0.9679, 0.9501, 0.6235], ["O", 0.4453, 0.9769, 0.6303], ["O", 0.0433, 0.2918, 0.9071], ["La", 0.3235, 0.3476, 0.717], ["O", 0.2126, 0.9418, 0.8056], ["Si", 0.2259, 0.8191, 0.872], ["O", 0.0728, 0.0709, 0.8416], ["O", 0.3341, 0.392, 0.8929], ["La", 0.1412, 0.5066, 0.9247], ["O", 0.1014, 0.1144, 0.7211], ["O", 0.2796, 0.019, 0.9203], ["O", 0.8602, 0.5129, 0.6732], ["La", 0.3679, 0.1107, 0.8376], ["O", 0.8535, 0.535, 0.8498], ["La", 0.8483, 0.922, 0.7171], ["O", 0.6361, 0.4601, 0.799], ["La", 0.5174, 0.7335, 0.7618], ["O", 0.8246, 0.1298, 0.8068], ["La", 0.6956, 0.6481, 0.8334], ["O", 0.2469, 0.0229, 0.7475], ["Si", 0.3121, 0.8233, 0.6405], ["O", 0.3032, 0.1066, 0.6941], ["O", 0.1861, 0.7335, 0.9007], ["O", 0.2771, 0.8025, 0.6733], ["O", 0.508, 0.3577, 0.7496], ["O", 0.339, 0.6597, 0.9624], ["O", 0.4617, 0.4607, 0.8445], ["La", 0.9595, 0.291, 0.7477], ["O", 0.7537, 0.0073, 0.8761], ["O", 0.4795, 0.0246, 0.9607], ["O", 0.6325, 0.5393, 0.8865], ["O", 0.274, 0.3579, 0.6709], ["O", 0.7164, 0.163, 0.6672], ["Si", 0.4885, 0.3862, 0.7825], ["La", 0.4836, 0.0729, 0.7572], ["La", 0.1304, 0.0748, 0.7851], ["O", 0.1602, 0.346, 0.9604], ["O", 0.5633, 0.099, 0.7104], ["O", 0.4637, 0.671, 0.9158], ["La", 0.0461, 0.8295, 0.9261], ["O", 0.85, 0.6314, 0.6262], ["Si", 0.3082, 0.3461, 0.6389], ["O", 0.168, 0.3326, 0.6243], ["O", 0.4537, 0.4894, 0.6285], ["O", 0.2004, 0.4154, 0.8162], ["La", 0.2433, 0.6645, 0.7137], ["La", 0.7213, 0.5238, 0.7208], ["O", 0.5367, 0.108, 0.8078], ["La", 0.9546, 0.208, 0.863], ["Si", 0.1803, 0.0232, 0.7171], ["Si", 0.6789, 0.0683, 0.6956], ["O", 0.0193, 0.9909, 0.9575], ["O", 0.424, 0.4957, 0.7825], ["La", 0.9951, 0.8035, 0.6618], ["La", 0.5997, 0.9576, 0.838], ["O", 0.2048, 0.8703, 0.964], ["O", 0.6983, 0.8556, 0.6292], ["La", 0.6969, 0.8116, 0.8985], ["Si", 0.8595, 0.5126, 0.9518], ["O", 0.4868, 0.2749, 0.8758], ["La", 0.5576, 0.6682, 0.6713], ["Si", 0.2505, 0.4387, 0.7844], ["O", 0.9113, 0.0292, 0.7656], ["Si", 0.7799, 0.9992, 0.7855], ["Si", 0.854, 0.9888, 0.6373], ["La", 0.2139, 0.7392, 0.7936], ["O", 0.1794, 0.2976, 0.7655], ["O", 0.1715, 0.8183, 0.6262], ["O", 0.0801, 0.4218, 0.7078], ["O", 0.0455, 0.4609, 0.8649], ["O", 0.9945, 0.505, 0.9646], ["O", 0.4897, 0.5301, 0.9609], ["O", 0.3717, 0.2407, 0.7963], ["O", 0.2257, 0.5476, 0.7655], ["O", 0.3589, 0.8241, 0.7509], ["La", 0.7283, 0.3732, 0.8869], ["O", 0.6983, 0.7014, 0.7404], ["O", 0.7487, 0.2376, 0.8543], ["O", 0.776, 0.7235, 0.6835], ["O", 0.3332, 0.2154, 0.6291], ["O", 0.1523, 0.9162, 0.8695], ["O", 0.5705, 0.7409, 0.8575], ["O", 0.9534, 0.4553, 0.627], ["O", 0.657, 0.9832, 0.7638], ["O", 0.7132, 0.8507, 0.8025], ["O", 0.8328, 0.1413, 0.7116], ["O", 0.9092, 0.0239, 0.6689], ["Si", 0.0242, 0.9518, 0.8655], ["O", 0.6302, 0.9018, 0.6941], ["La", 0.509, 0.1973, 0.6681], ["Si", 0.4741, 0.417, 0.877], ["O", 0.1489, 0.7057, 0.8459], ["O", 0.4107, 0.6051, 0.7118], ["O", 0.0568, 0.8649, 0.7084], ["O", 0.8764, 0.8094, 0.8621], ["O", 0.7937, 0.3439, 0.7581], ["La", 0.9779, 0.2879, 0.6678], ["La", 0.1831, 0.2033, 0.9274], ["La", 0.7583, 0.3268, 0.8069], ["O", 0.8713, 0.1332, 0.6242], ["O", 0.5433, 0.4155, 0.6908], ["O", 0.9004, 0.5357, 0.9191], ["O", 0.6267, 0.8054, 0.9592], ["O", 0.4014, 0.7392, 0.8116], ["O", 0.3369, 0.6991, 0.628], ["La", 0.3327, 0.5764, 0.8509], ["O", 0.0037, 0.5196, 0.8102], ["O", 0.3369, 0.1598, 0.9643], ["Si", 0.3371, 0.0215, 0.9513], ["O", 0.014, 0.0053, 0.8971], ["Si", 0.0055, 0.5495, 0.8437], ["Si", 0.8319, 0.485, 0.6402], ["Si", 0.4794, 0.6639, 0.9491], ["O", 0.8678, 0.6582, 0.9625], ["O", 0.7146, 0.3749, 0.9606], ["O", 0.679, 0.3585, 0.6289], ["O", 0.3847, 0.9159, 0.8618]]}, "definitions": "The barrier for holes is the channel's valence edge less the insulator's, and that for electrons is the insulator's conduction edge less the channel's. By our own rule, the glass's valence edge passes over one filled level for every 20 anions, which in oxides usually puts it 0.2 to 0.7 eV under the highest, and with nitrogen can put it further. Its conduction edge passes over up to as many empty levels that are spread over fewer than ten atoms.", "run_times": ["r²SCAN and HSE06 on the channel's crystal (4 atoms): 11 s on 16 vCPUs (Intel Xeon).", "melt, quench and vibrations of the glass with PET-MAD, 6 runs (100 atoms): 1,531 to 2,599 s each on 4 vCPUs (AMD EPYC).", "r²SCAN relaxation of the glass in the DFT code, 6 runs (100 atoms): 172 to 604 s each on 16 vCPUs (AMD EPYC, Intel Xeon).", "levels of the glass in the DFT code, once with HSE06 and twice with dielectric-dependent PBE0, 6 runs (100 atoms): 292 to 605 s each on 16 vCPUs (AMD EPYC, Intel Xeon).", "melt and quench of the insulator on the channel with PET-MAD, 10 runs (285 atoms): 724 to 1,860 s each on 16 vCPUs (AMD EPYC, Intel Xeon).", "r²SCAN relaxation of the stack in the DFT code, 10 runs (375 atoms): 488 to 1,026 s each on 16 vCPUs (AMD EPYC, Intel Xeon)."]}